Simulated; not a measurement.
{"formula": "Rb4Au2O", "space_group": "I4/mmm", "property": "relaxed structure and formation energy", "method": {"name": "r²SCAN", "program": "our DFT code", "known_error": "On alloys and other crystals with few anions or none in our tests, it missed measured formation enthalpies by 0.05 eV per atom and volumes by 1.5% on average. Its competing phases and elements may have used any of our builds. Put on one zero, their energies agreed within 0.13 meV per atom in nine of ten, but about one magnetic run in fifty ended in another state."}, "notes": ["A learned potential took the relaxation's first steps, and DFT finished it. No distortion of lower symmetry was looked for, except any that an order of spins or orbitals brings, so the crystal may be unstable against one.", "The values with spin–orbit coupling rest on a further run, with no atom moved. All the others leave it out. In our tests on six compounds, our DFT code and VASP differed by 0.01 eV per atom on average in the coupling's effect on the formation energy.", "The hull is built from a list of measured and predicted phases of these elements, in the same method. Most of those were relaxed by a learned potential and then loosely by DFT, which in a few left the potential's cell as it was.", "In our tests the cohesive energies of 22 transition metals missed by 0.4 eV per atom on average, and a compound carries its elements' errors in proportion.", "A label such as Rb1 counts that element's sites, in the structure's order.", "The formation energy is relative to bcc Rb, fcc Au and O₂ molecules.", "Our list of phases has no other structure of this formula, so none was compared.", "In an intermetallic compound, boride, carbide or silicide of a transition metal, the gap in r²SCAN can be too wide as well as too narrow."], "caution": "Some of these results are doubtful; see the notes after them.", "values": {"formation_energy_eV_per_atom": -0.621, "energy_above_hull_meV_per_atom": 24, "cohesive_energy_eV_per_atom": 2.43, "band_gap_eV": 0.56, "gap_is_direct": false, "least_direct_gap_eV": 0.65, "density_g_per_cm3": 4.82, "volume_Å3_per_atom": 37.04, "magnetic_order": "none", "formation_energy_with_spin_orbit_eV_per_atom": -0.583, "band_gap_with_spin_orbit_eV": 0.51, "least_direct_gap_with_spin_orbit_eV": 0.6, "dimensions_of_bonding": 3, "is_polar": false, "nearest_neighbours_Å": {"Rb–O": 2.68, "Rb–Au": 3.52}, "neighbours": {"Rb1": "2 O at 2.74 Å (180° apart) and 4 Au at 3.67 Å", "Rb2": "1 O at 2.68 Å, 5 Au (1 at 3.52 and 4 at 3.88 Å) and 4 Rb at 3.83 Å", "Au": "9 Rb (1 at 3.52, 4 at 3.67 and 4 at 3.88 Å)", "O": "6 Rb (2 at 2.68 and 4 at 2.74 Å) [ORb₆ octahedron]"}, "lowest_mixture_of_other_formulas": [{"formula": "Rb3AuO", "space_group": "Pnma", "share_of_atoms": 0.714, "formation_energy_eV_per_atom": -0.772, "structure_is_by_analogy": true}, {"formula": "RbAu", "space_group": "Cmcm", "share_of_atoms": 0.286, "formation_energy_eV_per_atom": -0.326, "structure_is_from": "Alexandria"}], "energy_above_that_mixture_meV_per_atom": 24}, "structure": {"cell": {"a": 5.478, "c": 17.281}, "sites": [["Rb", "4c", 0, 0.5, 0], ["Rb", "4e", 0, 0, 0.1553], ["Au", "4e", 0, 0, 0.3589], ["O", "2a", 0, 0, 0]], "relaxed_in": "r²SCAN", "before_relaxation": {"source": "a calculated one, made by putting other elements into a structure from the Materials Project or the Crystallography Open Database and relaxing it with the learned potential PET-OMat", "space_group": "I4/mmm", "cell": {"a": 5.583, "c": 17.674}, "sites": [["Rb", "4c", 0, 0.5, 0], ["Rb", "4e", 0, 0, 0.1541], ["Au", "4e", 0, 0, 0.3576], ["O", "2a", 0, 0, 0]]}}, "notes_on_the_results": {"notes": ["With a gap as narrow as this crystal's, r²SCAN can put the wrong valley lowest, as it does in Ge.", "The Rb₃AuO in the mixture lies 20 meV per atom below a measured form, which is in space group Pm-3m (COD 1510260).", "The RbAu in the mixture lies 24 meV per atom below a measured form, which is in space group Pm-3m (COD 1517938).", "The relaxed crystal is itself among the listed phases, one from Alexandria.", "No moments survive from a start with parallel spins.", "The band gap is indirect, from the zone-boundary point k = (0, 0, 1) to a point near k = (0.52, 0, 0). The least direct gap lies at a point near k = (0.52, 0, 0). Here k is in the reciprocal axes of the conventional cell."]}, "run_times": {"relaxation_and_ground_state": ["Our DFT code, r²SCAN single point, 3 runs (7 atoms): from 8 s (36 k-points, spin-polarised) to 10 s (256 k-points) on 4 vCPUs (Intel Xeon), summing to 27 s.", "Our DFT code, r²SCAN relaxation, 2 runs (7 atoms): 16 s (147 k-points, 2 steps) and 18 s (72 k-points, 5 steps) on 4 vCPUs (Intel Xeon).", "Our DFT code, r²SCAN single point with band energies, 2 runs (7 atoms, 100 k-points): 12 s (bands at 11 k-points) and 30 s (bands at 62 k-points) on 4 vCPUs (Intel Xeon).", "Our DFT code, r²SCAN+SOC single point with band energies (7 atoms, 75 k-points, bands at 9 k-points): 8 s on 16 vCPUs (Intel Xeon).", "Together these used 9.0 vCPU-minutes."]}}